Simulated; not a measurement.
{"formula": "Ag2SnGeS4", "space_group": "Pmn2_1", "property": "point defect", "of": {"defect": "Sb on Sn's site"}, "method": {"name": "HSE06 supercell at one k-point, with the atoms held where r²SCAN left them after a search in PBEsol, and corrected for its size", "program": "VASP 6.6.1, with our DFT code for the band gap and the permittivities, our DFT code for the step to the valence-band top, and pydefect 0.10.1 for the correction", "known_error": "Twenty donors' levels were 0.13 eV from measured ones on average, but the eight deeper than 0.1 eV were 0.3 off and the worst 1.2. Any check of this hybrid's levels against measurement, here or in the notes, used r²SCAN's step from the supercell's highest filled level to the valence-band top. None was repeated with the hybrid's own step, which is used here. That step is calculated in our DFT code, and is taken to be the same in VASP."}, "notes": ["Charges from +1 to −1 were calculated, in a supercell of 64 atoms whose images lie 12.5 Å apart. There, at one mean-value k-point, away from Γ, VASP relaxed eleven defect structures with PBEsol, and then, with r²SCAN, the best at each charge that the defect held. A relaxation stops, often at its first step in the second functional, once it is predicted to gain under 4 meV more in the first or 8 meV in the second, and that gain is counted. One that runs out of steps may have up to 50 meV left. The size correction (after Kumagai and Oba) uses a static permittivity of 10 to 25 by axis.", "Only the nearest neighbours are listed, so longer bonds may be left out.", "The remaining notes are on the crystal's structure and ground state.", "r²SCAN puts Cu's and Ag's filled d levels too high, so such a compound's gap is typically 0.6 to 1.1 eV too narrow, and can close."], "values": {"host_band_gap_eV": 2.19, "stable_charges": [1, 0, -1], "transition_levels": [{"charges": "+1/0", "above_valence_band_eV": 1.34, "below_conduction_band_eV": 0.85}, {"charges": "0/-1", "above_valence_band_eV": 1.58, "below_conduction_band_eV": 0.61}]}, "structure": {"cell": {"a": 9.177, "b": 6.549, "c": 6.229}, "sites": [["Ag", "4b", 0.2464, 0.2007, 0], ["Sn", "2a", 0, 0.7357, 0.0324], ["Ge", "2a", 0, 0.3385, 0.4964], ["S", "2a", 0, 0.347, 0.1324], ["S", "2a", 0, 0.663, 0.6123], ["S", "4b", 0.2037, 0.1863, 0.5945]], "relaxed_in": "r²SCAN", "starting_structure": "a calculated one from the Alexandria database"}, "ground_state": {"method": "r²SCAN", "program": "our DFT code", "energy_above_hull_meV_per_atom": 11, "magnetic_order": "none"}, "notes_on_the_results": {"notes": ["VASP then ran HSE06 on three of the defect's structures and on the perfect cell, with the atoms held. Those are the states that were stable in r²SCAN or might become so, and the hybrid hasn't tested any other charge. The valence-band top is the perfect cell's highest level, moved by HSE06's own step from its k-point to the true top, and the gap of 2.2 eV is HSE06's by our DFT code. These values leave out spin–orbit coupling, which narrows the ground state's gap by 0.02 eV. The step from the perfect cell's highest filled level to the valence-band top is 0.41 eV, by two HSE06 runs in our DFT code on r²SCAN's structures: the perfect supercell at its one k-point, and the crystal's own cell on a k-mesh. Having only one k-point shifts that level, usually downwards through the exact exchange, and counting the step from it cancels that error.", "As the Fermi level rises through the gap, the defect's charge goes from +1 to 0, then −1. (+1/0) lies 1.34 eV above the valence-band top and 0.85 eV below the conduction-band bottom. (0/−1) lies 1.58 eV above the valence-band top and 0.61 eV below the conduction-band bottom.", "Counting from the valence-band top, the study from r²SCAN's energies, in the same gap, has (+1/0) at 1.33 eV; (0/−1) at 1.49 eV.", "At a charge of +1, it has 4 S at 2.49 to 2.74 Å, where Sn had 4 S at 2.62 to 2.79 Å. At a charge of 0, with one unpaired electron and 57% of the atoms' spin on one Sb, it has 3 S at 2.49 to 2.75 Å, where Sn had 4 S at 2.62 to 2.79 Å (of which 1 S is now 3.05 Å away). At a charge of −1, it has 4 S at 2.46 to 2.88 Å, where Sn had 4 S at 2.62 to 2.79 Å, and lies 0.8 Å off the site, and 2 S atoms have moved 0.7 to 0.9 Å off their sites."]}, "run_times": {"this_property": ["Our DFT code, r²SCAN single point (16 atoms, 24 k-points): 12 s on 4 vCPUs (AMD EPYC).", "Our DFT code, HSE06 single point with band energies (16 atoms, 24 k-points, bands at 9 k-points): 3.4 min on 16 vCPUs (AMD EPYC).", "Our DFT code, r²SCAN single point with band energies (16 atoms, 64 k-points, bands at 4 k-points): 21 s on 4 vCPUs (Intel Xeon).", "Our DFT code, r²SCAN DFPT Γ-point phonons, permittivity and Born charges with their ground state (16 atoms, 36 k-points, 567-point k-mesh for the density and further k-points of its own for the field's response): 5.6 min on 16 vCPUs (AMD EPYC).", "pydefect, finite-size charge corrections, 12 runs: 2 to 3 s each on 4 vCPUs (AMD EPYC), summing to 28 s.", "Our DFT code, HSE06 single point of the perfect supercell for the step to the valence-band top (64 atoms, 1 k-point): 39 s on 16 vCPUs (Intel Xeon).", "Our DFT code, HSE06 single point with band edges for the step to the valence-band top (16 atoms, 48 k-points): 47 s on 16 vCPUs (Intel Xeon).", "Its runs, timed or not, include those on the perfect crystal, and the semilocal search for the defect's structures."]}}